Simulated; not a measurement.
{"formula": "Ca2Zn5In", "space_group": "Cmcm", "property": "plasma frequency and Fermi velocity", "method": {"name": "r²SCAN", "program": "The DFT code and BoltzTraP2 26.3.1", "known_error": "In our tests on 28 metals, its plasma frequencies missed the measured ones by 13% in the median and were mostly too high, most of all in the magnets Fe and FeSn, at 1.7 and 2.6 times the measured."}, "notes": ["BoltzTraP2 interpolated the bands from 2024 irreducible k-points. The sums over the Fermi surface are at 300 K, without spin–orbit coupling. The plasma frequency is Drude's, unscreened. All electrons are taken to have one mean free path λ, which isn't calculated. Correlations that make electrons heavier are left out."], "structure": {"cell": {"a": 4.374, "b": 16.243, "c": 9.243}, "sites": [["Ca", "4a", 0, 0, 0], ["Ca", "4c", 0, 0.2029, 0.25], ["Zn", "4c", 0, 0.3915, 0.25], ["Zn", "8f", 0, 0.1846, 0.6122], ["Zn", "8f", 0, 0.3427, 0.5132], ["In", "4c", 0, 0.5573, 0.25]], "relaxed_in": "r²SCAN", "starting_structure": "a calculated one from the Alexandria database"}, "values": {"plasma_frequency_eV": 4.11, "rms_fermi_velocity_1e5_m_per_s": 5.08, "resistivity_times_mean_free_path_1e-16_ohm_m2": 16.4, "lowest_plasma_frequency_eV": 3.05, "highest_plasma_frequency_eV": 4.97, "resistivity_times_mean_free_path_along_best_axis_1e-16_ohm_m2": 12.0, "resistivity_times_mean_free_path_along_worst_axis_1e-16_ohm_m2": 27.0}, "ground_state": {"method": "r²SCAN", "program": "dft", "energy_above_hull_meV_per_atom": 37, "magnetic_order": "none"}, "notes_on_the_results": {"notes": ["The plasma frequency is 4.97 eV along a, 4.08 along c and 3.05 along b, with a root mean square of 4.11. On their own k-mesh, these sums have 0.51 states per eV and atom at the Fermi level.", "The resistivity times λ is 12.0 × 10⁻¹⁶ Ω m² along a, 16.1 along c and 27.0 along b, with a harmonic mean of 16.4."]}, "run_times": {"this_property": ["r²SCAN single point with band energies, 10 runs (16 atoms, 144 k-points): from 17 s (bands at 64 k-points) to 71 s (bands at 1,012 k-points) on 16 vCPUs, summing to 6.2 min.", "BoltzTraP2, band interpolation and Boltzmann transport, 5 runs (16 atoms, 11 bands): from 3 s (64 irreducible k-points) to 24 s (2,024 irreducible k-points) on 4 vCPUs (Intel Xeon), summing to 43 s.", "Together these used 1.7 vCPU-hours."]}}